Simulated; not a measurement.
{"formula": "IrPd3", "space_group": "I4/mmm", "property": "orbital make-up of the electronic states", "method": {"name": "r²SCAN, with Löwdin's projections of the states", "program": "our DFT code", "known_error": "In our tests on 61 crystals, our DFT code and VASP agreed within 0.05 eV on a centre and 1 point on a share nine times in ten, but another choice of orbitals often changes a share by 10 to 60% of itself, and typically moves a centre by 0.1 eV, or by 0.3 for an early metal's d and 0.7 for a metal's p."}, "notes": ["Our DFT code projects the states on free atoms' orbitals, made orthogonal by Löwdin's method, and our own script averages over energy, so counts and shares are approximate.", "A shell's centre is the mean energy of the middle 80% of its filled states, over all its element's atoms, and its marks are the means around their 10% and 90% points. Its count includes its share of the bonds, so a formally empty shell has one too.", "Energies are from the Fermi level, and states are counted down to −12 eV. A shell may have gaps between its marks, so its centre is a mean and needn't be a level. Weight in a distant band can pull a mark far out, and the centre too.", "Densities of states are of both spins, and are converged to about 5%, except beside narrow peaks and in dips. Those at the Fermi level are averaged over about 0.1 eV, so beside a steep edge they take in its tail.", "The rest of the states lies in shells that aren't named, such as most elements' outer s, or in no orbital, as between the atoms. Most metals' empty p shells aren't projected on, so their neighbours' counts and shares take in part of that weight.", "These states are calculated without spin–orbit coupling, which would split Ir 5d."], "caution": "The crystal's structure or ground state is in some doubt; see the notes after the results.", "structure": {"cell": {"a": 3.906, "c": 7.675}, "sites": [["Ir", "2a", 0, 0, 0], ["Pd", "2b", 0, 0, 0.5], ["Pd", "4d", 0, 0.5, 0.25]], "relaxed_in": "r²SCAN", "starting_structure": "a calculated one from the Materials Project"}, "values": {"filled_shells": {"Ir 5d": {"electrons_per_atom": 7.9, "centre_eV": -2.79, "lower_mark_eV": -5.4, "upper_mark_eV": -0.4}, "Pd 4d": {"electrons_per_atom": 9.2, "centre_eV": -3.14, "lower_mark_eV": -5.4, "upper_mark_eV": -0.8}}, "states_at_the_fermi_level_per_eV_per_atom": 1.47, "mean_states_per_eV_per_atom_in_ranges_from_the_fermi_level": {"−1.5 to 0 eV": 1.38, "−0.3 to 0 eV": 1.41, "0 to 0.3 eV": 1.64, "0 to 1.5 eV": 0.66}, "shares_at_the_fermi_level_percent": {"Pd 4d": 52, "Ir 5d": 44, "the rest": 4}, "states_at_the_fermi_level_per_eV_per_atom_of_its_element": {"Ir 5d": 2.57, "Pd 4d": 1.02}}, "ground_state": {"method": "r²SCAN", "program": "our DFT code", "energy_above_hull_meV_per_atom": 153, "magnetic_order": "none"}, "notes_on_the_results": {"notes": ["Within 1.5 eV of the Fermi level the density of states, per eV and atom and averaged over about 0.1 eV, is highest (1.77) at +0.15 eV. Within 1.5 eV of the Fermi level it is lowest (0.24) at +1.20 eV.", "The remaining notes are on the crystal's structure and ground state.", "Learned potentials relaxed some other structures of this formula and put them higher, and DFT didn't calculate them, so one may still be lower."]}, "run_times": {"this_property": ["Our DFT code, r²SCAN single point with density of states (4 atoms, 10×10×10 k-mesh, 19×19×19 k-mesh for the density of states): 51 s on 4 vCPUs (Intel Xeon)."]}}